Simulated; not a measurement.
{"formula": "Li2USe3", "space_group": "Cmmm", "property": "refractive index and optical absorption", "method": {"name": "r²SCAN by independent particles, moved to HSE06's gap, without excitons, local fields, phonons or spin–orbit coupling", "program": "dft", "known_error": "We have no test on magnets, and in our tests on 54 other crystals with direct gaps over 1.2 eV, it missed the refractive index measured below the gap by 3% on average."}, "notes": ["Spin–orbit coupling, which is left out, splits a partly filled f shell, and may change the gap and this spectrum markedly.", "The onsets share the error of HSE06's gap. We have no test on such magnets, and in our tests on four magnetic dioxides of actinides HSE06 missed the measured gap by 0.3 eV on average.", "The remaining notes are on the crystal's structure and ground state.", "A partly filled 5f shell has several states in r²SCAN, and a calculation can end in one that is up to 0.1 eV per atom above the lowest, with another gap and another ranking of the magnetic orders.", "The ground state's moments on uranium are the spins alone, without the orbital moments that spin–orbit coupling brings. The real moments on uranium, and their order, may be quite different, or they may vanish.", "r²SCAN puts the filled 5f levels of uranium too high and the empty ones too low, so the real gap may be much wider than r²SCAN's.", "r²SCAN can choose the wrong magnetic order, or give one to a crystal that really has none."], "caution": "Some of these results are doubtful; see the notes after them.", "structure": {"cell": {"a": 5.703, "b": 12.466, "c": 4.23}, "sites": [["Li", "4i", 0, 0.1382, 0], ["U", "2c", 0.5, 0, 0.5], ["Se", "2d", 0, 0, 0.5], ["Se", "4i", 0, 0.3501, 0]], "relaxed_in": "r²SCAN", "starting_structure": "a calculated one from the Open Quantum Materials Database"}, "values": {"refractive_index_at_long_wavelengths": 2.3, "electronic_permittivity": 5.29, "refractive_index_at_589_nm": 2.45, "refractive_index_at_589_nm_by_polarisation": {"along a": 2.52, "along b": 2.3, "along c": 2.53}, "birefringence_at_long_wavelengths": 0.179, "birefringence_at_589_nm": 0.257, "abbe_number": null, "onset_of_direct_absorption_at_1_per_μm_eV": 2.5, "onset_above_band_gap_eV": 0.1, "onset_of_direct_absorption_at_10_per_μm_eV": 3.46, "direct_absorption_at_589_nm_per_μm": 0, "efficiency_of_an_ideal_solar_cell_0.5_μm_thick_by_direct_absorption_percent": 11.6}, "ground_state": {"method": "r²SCAN", "program": "dft", "energy_above_hull_meV_per_atom": 21, "magnetic_order": "antiferromagnetic"}, "notes_on_the_results": {"notes": ["Every transition is moved up by 1.75 eV, which makes the least direct gap 2.48 eV, as in HSE06. The band gap in HSE06 is 2.41 eV, and without phonons nothing is absorbed between the two.", "The transition across r²SCAN's least direct gap is forbidden or nearly so: its Kane energy 2|p|²/m is under 0.01 eV. No transition at that point up to 3.0 eV higher has a mean Kane energy of 1 eV.", "Some polarisation reaches 1 per μm at 2.48 eV, and at 2.62 eV all of them do, a spread of 0.14 eV. By axis, it is first reached at 2.50 eV along a, 2.60 eV along b and 2.49 eV along c.", "Up to 9 eV, the mean ε₂, smoothed by 0.1 eV, has peaks of 1.1 at 2.8 eV, 5.8 at 5.6 eV, 5.9 at 6.6 eV and 7.7 at 8.5 eV.", "The mean index rises by 0.2087 from 656 to 486 nm, for an Abbe number of 7.0, which doesn't count, since the crystal absorbs at or near those wavelengths.", "Sunlight (AM1.5G) offers 7.4 mA/cm² above the band gap of 2.41 eV, of which a film 500 nm thick on a mirror, with no reflection at its front, absorbs 6.0 by direct transitions. With only the radiative loss of a perfect absorber with that gap, a film's efficiency would be 11.6%. That is as uncertain as the absorption near the edge.", "The shift exceeds the gap that it corrects, so the strength of the absorption near the edge is uncertain. Where that absorption is strong, the index is uncertain too, even at long wavelengths. In a magnet one shift for all transitions is crude, and those within an ion's own shell, which colour many such crystals, are missing. Its magnetic order, with its orbitals, has less symmetry than the given structure, and so adds to any difference between polarisations. Domains, or warmth, would average that part out. With uranium, spin–orbit coupling could lower the edge by anything from almost nothing to about 1.2 eV, and no value from this spectrum is corrected for that. If p, d or f levels of uranium form a band edge, spin–orbit coupling mixes them, which can brighten a weak or forbidden transition, though not one that parity forbids, and can shrink the spread between polarisations. r²SCAN misplaces the f levels of uranium, so the transitions from or to them are unreliable.", "The order of its spins splits polarisations that the given structure makes alike, so the spread of the onsets is unsure, and the birefringence may owe something to that order.", "The remaining notes are on the crystal's structure and ground state.", "The crystal lies 21 meV per atom above another structure of this formula, one built by analogy with a form of Li₂US₃, in space group C2/m.", "In its magnetic order, a distortion strains the crystal by up to 0.3%, which is averaged out in the structure that is given.", "The ground state's band edges weren't searched for again with spin–orbit coupling, so its gap with that may be too wide."]}, "run_times": {"this_property": ["HSE06 single point with band energies, 2 runs (24 atoms, 18 k-points, bands at 9 k-points, spin-polarised): 39 min to 2.5 h each on 32 vCPUs (Intel Xeon).", "PBEsol+U single point, 2 runs (24 atoms, 6 k-points, spin-polarised): 35 to 83 s each on 4 vCPUs (Intel Xeon).", "PBEsol+U single point (24 atoms, 6 k-points, spin-polarised): 3.0 min on 16 vCPUs (Intel Xeon).", "PBEsol+U search for the lowest filling of the orbitals (24 atoms, 6 k-points, spin-polarised, light settings): 15 min on 4 vCPUs (Intel Xeon).", "r²SCAN single point with independent-particle optics, 2 runs (24 atoms, 192 k-points, spin-polarised): 66 min (1 k-point for the optics, 84 empty bands) and 2.5 h (157 empty bands, k·p interpolation between the k-points) on 32 vCPUs (Intel Xeon).", "Together these used 218 vCPU-hours."]}}